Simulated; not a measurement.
{"formula": "Ge2Te2S", "space_group": "Cmc2_1", "property": "plasma frequency and Fermi velocity", "method": {"name": "r²SCAN+rVV10", "program": "The DFT code and BoltzTraP2 26.3.1", "known_error": "In our tests on 28 metals, its plasma frequencies missed the measured ones by 13% in the median and were mostly too high, most of all in the magnets Fe and FeSn, at 1.7 and 2.6 times the measured."}, "notes": ["BoltzTraP2 interpolated the bands from 1008 irreducible k-points. The sums over the Fermi surface are at 300 K, without spin–orbit coupling. The plasma frequency is Drude's, unscreened. All electrons are taken to have one mean free path λ, which isn't calculated. Correlations that make electrons heavier are left out."], "values": {"plasma_frequency_eV": 3.04, "rms_fermi_velocity_1e5_m_per_s": 4.89, "resistivity_times_mean_free_path_1e-16_ohm_m2": 28.5, "lowest_plasma_frequency_eV": 1.84, "highest_plasma_frequency_eV": 3.77, "resistivity_times_mean_free_path_along_best_axis_1e-16_ohm_m2": 18.3, "resistivity_times_mean_free_path_along_worst_axis_1e-16_ohm_m2": 66.4}, "structure": {"cell": {"a": 3.871, "b": 22.882, "c": 5.78}, "sites": [["Ge", "4a", 0, 0.1069, 0], ["Ge", "4a", 0, 0.3098, 0.083], ["Te", "4a", 0, 0.2991, 0.6014], ["Te", "4a", 0, 0.485, 0.4793], ["S", "4a", 0, 0.1199, 0.5978]], "relaxed_in": "r²SCAN+rVV10", "starting_structure": "a calculated one from the Alexandria database"}, "ground_state": {"method": "r²SCAN+rVV10", "program": "dft", "energy_above_hull_meV_per_atom": 102, "magnetic_order": "none"}, "notes_on_the_results": {"notes": ["The plasma frequency is 3.77 eV along a, 3.18 along c and 1.84 along b, with a root mean square of 3.04.", "The resistivity times λ is 18.3 × 10⁻¹⁶ Ω m² along a, 28.2 along c and 66.4 along b, with a harmonic mean of 28.5."]}, "run_times": {"this_property": ["r²SCAN+rVV10 single point with band energies, 7 runs (10 atoms, 200 k-points): from 12 s (bands at 68 k-points) to 63 s (bands at 1,008 k-points) on 16 vCPUs (AMD EPYC), summing to 3.5 min.", "BoltzTraP2, band interpolation and Boltzmann transport, 4 runs (10 atoms): from 3 s (5 bands, 68 irreducible k-points) to 7 s (6 bands, 1,008 irreducible k-points) on 4 vCPUs (Intel Xeon), summing to 20 s.", "Together these used 58 vCPU-minutes."]}}